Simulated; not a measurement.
{"formula": "Co2IrAl4", "space_group": "R-3m", "property": "relaxed structure and formation energy", "method": {"name": "r²SCAN", "program": "dft", "known_error": "On magnetic metals in our tests, it missed measured formation enthalpies by 0.08 eV per atom and volumes by 2% on average. Its competing phases and elements may have used any of our builds. Put on one zero, their energies agreed within 0.13 meV per atom in nine of ten, but about one magnetic run in fifty ended in another state."}, "notes": ["A learned potential took the relaxation's first steps, and DFT finished it. No distortion of lower symmetry was looked for, except any that an order of spins or orbitals brings, so the crystal may be unstable against one.", "The values with spin–orbit coupling rest on a further run, with no atom moved and the spins started along c. All the others leave it out.", "The hull is built from a list of measured and predicted phases of these elements, in the same method. Most of those were relaxed by a learned potential and then loosely by DFT, which in a few left the potential's cell as it was.", "In our tests the cohesive energies of 22 transition metals missed by 0.4 eV per atom on average, and a compound carries its elements' errors in proportion.", "The states at the Fermi level are averaged over about 0.1 eV.", "A label such as Al1 counts that element's sites, in the structure's order.", "The formation energy is relative to ferromagnetic fcc Co (lower in r²SCAN than its usual form), fcc Ir and fcc Al.", "Our list of phases has no other structure of this formula, so none was compared.", "r²SCAN puts the magnetic metals Cr, Fe and Co too low in energy beside many of their compounds, so one that has been made can seem unstable, most of all where that element is among its competing phases. In our tests, the formation energies of CoSb, Co₂P, Zr₂Co, HfCo₂, FeGe, FeSi and Cr₃Si lay about 0.1 to 0.2 eV per atom above measured ones, but those of Pt's alloys with Cr or Fe (CrPt₃, FePt, FePt₃ and Fe₃Pt) lay about as far below."], "caution": "Some of these results are doubtful; see the notes after them.", "structure": {"cell": {"a": 4.085, "c": 19.48}, "sites": [["Co", "6c", 0, 0, 0.2537], ["Ir", "3a", 0, 0, 0], ["Al", "6c", 0, 0, 0.1307], ["Al", "6c", 0, 0, 0.3836]], "relaxed_in": "r²SCAN", "before_relaxation": {"source": "a calculated one from the Alexandria database", "space_group": "R-3m", "cell": {"a": 4.12, "c": 19.582}, "sites": [["Co", "6c", 0, 0, 0.254], ["Ir", "3a", 0, 0, 0], ["Al", "6c", 0, 0, 0.131], ["Al", "6c", 0, 0, 0.3845]]}}, "values": {"formation_energy_eV_per_atom": -0.549, "energy_above_hull_meV_per_atom": 136, "cohesive_energy_eV_per_atom": 4.97, "band_gap_eV": 0.0, "states_at_fermi_level_per_eV_per_atom": 0.59, "unenhanced_sommerfeld_coefficient_mJ_per_K2_per_mol_of_atoms": 1.38, "density_g_per_cm3": 7.4, "volume_Å3_per_atom": 13.41, "magnetic_order": "antiferromagnetic", "kind_of_order_is_decided_in_this_method": false, "net_moment_μB_per_formula_unit": 0.0, "formation_energy_with_spin_orbit_eV_per_atom": -0.544, "band_gap_with_spin_orbit_eV": 0.0, "states_at_fermi_level_with_spin_orbit_per_eV_per_atom": 0.59, "dimensions_of_bonding": 3, "is_polar": false, "nearest_neighbours_Å": {"Co–Al": 2.4, "Ir–Al": 2.55}, "neighbours": {"Co": "8 Al at 2.40 to 2.56 Å and 3 Ir at 2.82 Å", "Ir": "8 Al at 2.55 Å and 6 Co at 2.82 Å", "Al1": "4 Co (1 at 2.40 and 3 at 2.56 Å), 1 Ir at 2.55 Å and 6 Al (3 at 2.74 and 3 at 2.83 Å)", "Al2": "4 Co (3 at 2.43 and 1 at 2.53 Å), 3 Ir at 2.55 Å and 3 Al at 2.83 Å"}, "shortest_distances_of_other_pairs_Å": {"Co–Co": 3.9}, "lowest_mixture_of_other_formulas": [{"formula": "CoAl", "space_group": "Pm-3m", "share_of_atoms": 0.571, "formation_energy_eV_per_atom": -0.537, "structure_is_from": "the Materials Project"}, {"formula": "IrAl2", "space_group": "Cmcm", "share_of_atoms": 0.429, "formation_energy_eV_per_atom": -0.881, "structure_is_by_analogy": true}], "energy_above_that_mixture_meV_per_atom": 136}, "notes_on_the_results": {"notes": ["The magnetic order is undecided, since the lowest states are too close to rank with confidence. DFT often gives a metal weak moments that the real one lacks, so this one's may not be real."]}, "run_times": {"relaxation_and_ground_state": ["The learned potential PET-OMat, first guess at the structure, which DFT may not use (7 atoms): 10 s on 4 vCPUs (AMD EPYC).", "r²SCAN single point, 8 runs: from 5 s (7 atoms, 392 k-points, spin-polarised, light settings) to 34 s (14 atoms, 196 k-points, spin-polarised, light settings) on 4 vCPUs, summing to 1.9 min.", "r²SCAN single point, 6 runs (spin-polarised): from 9 s (14 atoms, 196 k-points, light settings) to 49 s (28 atoms, 128 k-points, light settings) on 16 vCPUs, summing to 2.1 min.", "r²SCAN relaxation, 2 runs (7 atoms, 500 k-points, spin-polarised, 5 steps): 6 to 13 s each on 16 vCPUs (Intel Xeon).", "r²SCAN single point with band energies (14 atoms, 432 k-points, bands at 298 k-points, spin-polarised): 37 s on 16 vCPUs (Intel Xeon).", "r²SCAN single point with density of states (14 atoms, 96 k-points, 768-point k-mesh for the density of states, spin-polarised): 18 s on 16 vCPUs (Intel Xeon).", "r²SCAN+SOC single point with density of states (14 atoms, 96 k-points, 768-point k-mesh for the density of states): 53 s on 16 vCPUs (AMD EPYC).", "Together these used 76 vCPU-minutes."]}}